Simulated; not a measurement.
{"formula": "AgCuAl2S4", "space_group": "I-42m", "property": "point defect", "of": {"defect": "N on S's site"}, "method": {"name": "r²SCAN supercell at one k-point, searched from several starting structures in PBEsol, corrected for its size, and set against HSE06's band edges", "program": "VASP 6.6.1, with our DFT code for the band edges and the permittivity, and pydefect 0.10.1 for the correction", "known_error": "Twenty-four acceptors' levels were 0.26 eV from measured ones on average, and mostly too deep, and localised holes were up to 0.8 eV too deep; formation energies were 0.5 eV off for Schottky and Frenkel pairs, nearly all in halides, and a like calculation of neutral oxygen vacancies was 0.8 eV off."}, "notes": ["Charges from +1 to −1 were calculated, in a supercell of 48 atoms whose images lie 10.1 Å apart. There, at one mean-value k-point, away from Γ, VASP relaxed nine defect structures with PBEsol, and then, with r²SCAN, the best at each charge that the defect held. A relaxation stops, often at its first step in the second functional, once it is predicted to gain under 4 meV more in the first or 8 meV in the second, and that gain is counted. One that runs out of steps may have up to 50 meV left. The size correction (after Kumagai and Oba) uses a static permittivity of 7.4 to 7.9 by axis.", "N₂ is taken as no richer than at 1000 K and 1 bar, and all else is at 0 K.", "The remaining notes are on the crystal's structure and ground state.", "r²SCAN puts Cu's and Ag's filled d levels too high, so such a compound's gap is typically 0.6 to 1.1 eV too narrow, and can close."], "caution": "Some of these results are doubtful; see the notes after them.", "structure": {"cell": {"a": 5.307, "c": 11.192}, "sites": [["Ag", "2a", 0, 0, 0], ["Cu", "2b", 0, 0, 0.5], ["Al", "4d", 0, 0.5, 0.25], ["S", "8i", 0.2329, 0.2329, 0.3651]], "relaxed_in": "r²SCAN", "starting_structure": "a calculated one from the Alexandria database"}, "values": {"host_band_gap_eV": 2.58, "stable_charges": [0, -1], "further_charges_may_be_stable": true, "transition_levels": [{"charges": "0/-1", "above_valence_band_eV": 0.89, "below_conduction_band_eV": 1.69, "kind": "hole localised at the defect"}], "formation_energy_with_fermi_level_at_valence_band_top_eV": {"0": 2.09, "-1": 2.98}, "formation_energy_with_fermi_level_in_mid_gap_eV": 1.69, "growth_for_these_energies": {"favours_the_defect": "most", "chemical_potentials_from_elements_at_0_K_eV": {"N": -1.03, "S": -0.71}, "in_equilibrium_with": ["the phases into which the crystal would decompose, in its place", "elemental Ag", "N₂ gas at 1000 K and 1 bar", "solid AgAlS₂ from the Materials Project", "solid AlN from the Materials Project"]}, "unpaired_electrons": {"0": 1, "-1": 0}, "capture_of_a_carrier": {"charge_before": 0, "captures": "electron", "zero_phonon_line_eV": 1.69, "relaxation_energy_eV": 0.21, "mean_phonon_energy_meV": 59, "huang_rhys_factor": 3.6, "classical_barrier_to_nonradiative_capture_eV": 2.55, "emission_peak_if_radiative_eV": 1.47, "emission_width_at_300_K_eV": 0.29}}, "ground_state": {"method": "r²SCAN", "program": "our DFT code", "energy_above_hull_meV_per_atom": 39, "magnetic_order": "none"}, "notes_on_the_results": {"notes": ["Aligned by the mean electrostatic potential, HSE06's valence-band top lies 0.71 eV below r²SCAN's, and its conduction-band bottom 0.04 eV above r²SCAN's, whose gap is 1.83 eV with the supercell's settings. Unless it is said below, a deep level stays put while those edges move, so its depth changes by that edge's shift.", "At the level (0/−1) the hole is localised on a single Cu (one with 1 N and 3 S neighbours). Its energy is taken from the orbital that it empties, in the distorted cell with that orbital filled, since r²SCAN would spread it out, and moves with the valence-band top from r²SCAN to HSE06. It isn't known whether the defect can turn positive, since no starting structure put a second hole into the first one's distortion.", "At a charge of −1, it has 2 Al at 1.82 Å, 1 Cu at 2.00 Å and 1 Ag at 2.25 Å, where S had 2 Al at 2.28 Å, 1 Cu at 2.31 Å and 1 Ag at 2.51 Å, and lies 0.3 Å off the site. At a charge of 0 the defect has the localised hole. 58% of its orbital is on one Cu, with 14% on one N, 10% on one Ag and 6% on one S nearby. The Cu's bond to N, of 2.00 Å, shortens by 0.07 Å, and its 3 bonds to S, of 2.43 to 2.46 Å, change by between −0.08 and +0.11 Å.", "These energies put the crystal 39 meV per atom above its competing phases of other formulas, so it is taken as level with them, which narrows the chemical potentials' range or fixes them.", "At a charge of 0 the defect can capture an electron from the conduction-band bottom, which frees 1.69 eV. The atoms then move, by 1.6 amu^½ Å in mass-weighted distance, and give 0.21 eV to phonons, so the emission peaks at 1.47 eV. Of that relaxation, 0.08 eV is the correction for the cell's size, mostly for the ions' polarisation beyond it. The motion and its forces are only those within the cell. By the forces that set off that motion, the phonons' mean energy is 59 meV, and so the Huang–Rhys factor is 3.6. That makes the band 0.26 eV wide at half its height in the cold, and 0.29 eV at 300 K. The two states' parabolas cross 2.6 eV up, which is the classical barrier to capture without light. Any error in HSE06's gap passes into these energies. Stiff modes rule the phonons' mean energy, so the Huang–Rhys factor is a lower bound. In our tests in GaN, this method's emission peaks were 0.15 to 0.9 eV too low.", "Only the nearest neighbours are listed, so longer bonds may be left out. HSE06 often makes so wide a gap too narrow, by a few tenths of an eV or, in the widest, by over 2 eV, so levels may lie further from one edge or both than is given, and one just inside the true gap may be missed. The edges' error also passes into the formation energies of charged states, and of those with a shallow or localised carrier."]}, "run_times": {"this_property": ["Our DFT code, r²SCAN single point (8 atoms, 75 k-points): 5 s on 4 vCPUs (Intel Xeon 6975P-C).", "Our DFT code, HSE06 single point with band energies (8 atoms, 75 k-points, bands at 2 k-points): 33 s on 16 vCPUs (AMD EPYC).", "Our DFT code, r²SCAN single point with band energies (8 atoms, 147 k-points, bands at 4 k-points): 4 s on 4 vCPUs (Intel Xeon 6975P-C).", "Our DFT code, r²SCAN DFPT Γ-point phonons, permittivity and Born charges with their ground state (8 atoms, 5×5×5 k-mesh, further k-points of its own for the field's response): 32 s on 16 vCPUs (AMD EPYC).", "pydefect, finite-size charge corrections, 15 runs: 2 to 3 s each on 4 vCPUs (AMD EPYC), summing to 39 s.", "Its runs, timed or not, include those on the perfect crystal, and any on an element, but not those behind its hull of competing phases."]}}